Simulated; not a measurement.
{"formula": "Hf3Ni12Zn", "space_group": "P4/mmm", "property": "relaxed structure and formation energy", "method": {"name": "r²SCAN", "program": "dft", "known_error": "On magnetic metals in our tests, it missed measured formation enthalpies by 0.08 eV per atom and volumes by 2% on average. Its competing phases and elements may have used any of our builds. Put on one zero, their energies agreed within 0.13 meV per atom in nine of ten, but about one magnetic run in fifty ended in another state."}, "notes": ["A learned potential took the relaxation's first steps, and DFT finished it. No distortion of lower symmetry was looked for, except any that an order of spins or orbitals brings, so the crystal may be unstable against one.", "The values with spin–orbit coupling rest on a further run, with no atom moved and the spins started along c. All the others leave it out.", "The hull is built from a list of measured and predicted phases of these elements, in the same method. Most of those were relaxed by a learned potential and then loosely by DFT, which in a few left the potential's cell as it was.", "In our tests the cohesive energies of 22 transition metals missed by 0.4 eV per atom on average, and a compound carries its elements' errors in proportion.", "The states at the Fermi level are averaged over about 0.1 eV.", "A label such as Hf1 counts that element's sites, in the structure's order.", "The formation energy is relative to hcp Hf, ferromagnetic fcc Ni and hcp Zn.", "Our list of phases has no other structure of this formula, so none was compared.", "r²SCAN can give a metal moments that are too large, or that the real one lacks, and can choose the wrong order."], "caution": "Some of these results are doubtful; see the notes after them.", "values": {"formation_energy_eV_per_atom": -0.391, "energy_above_hull_meV_per_atom": 17, "cohesive_energy_eV_per_atom": 5.17, "band_gap_eV": 0.0, "states_at_fermi_level_per_eV_per_atom": 0.26, "unenhanced_sommerfeld_coefficient_mJ_per_K2_per_mol_of_atoms": 0.61, "density_g_per_cm3": 11.11, "volume_Å3_per_atom": 12.19, "magnetic_order": "ferromagnetic", "kind_of_order_is_decided_in_this_method": false, "net_moment_μB_per_formula_unit": 1.12, "formation_energy_with_spin_orbit_eV_per_atom": -0.396, "band_gap_with_spin_orbit_eV": 0.0, "states_at_fermi_level_with_spin_orbit_per_eV_per_atom": 0.27, "dimensions_of_bonding": 3, "is_polar": false, "nearest_neighbours_Å": {"Ni–Ni": 2.48, "Ni–Zn": 2.48, "Hf–Ni": 2.59}, "neighbours": {"Hf1 and Hf2": "12 Ni at 2.59 to 2.63 Å [cuboctahedron]", "Ni1, Ni3 and Ni4": "4 Hf at 2.60 to 2.63 Å and 8 Ni at 2.60 to 2.63 Å [cuboctahedron]", "Ni2": "8 Ni at 2.48 Å and 4 Zn at 2.60 Å [cuboctahedron]", "Ni5": "8 Ni (2 at 2.48, 4 at 2.60 and 2 at 2.63 Å), 2 Zn at 2.48 Å and 2 Hf at 2.59 Å [cuboctahedron]", "Zn": "12 Ni (8 at 2.48 and 4 at 2.60 Å) [cuboctahedron]"}, "shortest_distances_of_other_pairs_Å": {"Hf–Zn": 3.49, "Hf–Hf": 3.67, "Zn–Zn": 3.67}, "lowest_mixture_of_other_formulas": [{"formula": "HfNi3", "space_group": "P6_3/mmc", "share_of_atoms": 0.75, "formation_energy_eV_per_atom": -0.501}, {"formula": "NiZn", "space_group": "P4/mmm", "share_of_atoms": 0.125, "formation_energy_eV_per_atom": -0.254, "structure_is_from": "the Materials Project"}, {"formula": "Ni", "share_of_atoms": 0.125}], "energy_above_that_mixture_meV_per_atom": 17}, "structure": {"cell": {"a": 3.673, "c": 14.464}, "sites": [["Hf", "1a", 0, 0, 0], ["Hf", "2g", 0, 0, 0.2585], ["Ni", "1c", 0.5, 0.5, 0], ["Ni", "1d", 0.5, 0.5, 0.5], ["Ni", "2h", 0.5, 0.5, 0.2549], ["Ni", "4i", 0, 0.5, 0.1278], ["Ni", "4i", 0, 0.5, 0.3848], ["Zn", "1b", 0, 0, 0.5]], "relaxed_in": "r²SCAN", "before_relaxation": {"source": "a calculated one from the Alexandria database", "space_group": "P4/mmm", "cell": {"a": 3.704, "c": 14.661}, "sites": [["Hf", "1a", 0, 0, 0], ["Hf", "2g", 0, 0, 0.2579], ["Ni", "1c", 0.5, 0.5, 0], ["Ni", "1d", 0.5, 0.5, 0.5], ["Ni", "2h", 0.5, 0.5, 0.2537], ["Ni", "4i", 0, 0.5, 0.1273], ["Ni", "4i", 0, 0.5, 0.3832], ["Zn", "1b", 0, 0, 0.5]]}}, "notes_on_the_results": {"notes": ["The relaxed crystal is itself among the listed phases, one from Alexandria.", "The magnetic order is undecided, since the lowest states are too close to rank with confidence."]}, "run_times": {"relaxation_and_ground_state": ["The learned potential PET-OMat, first guess at the structure, which DFT may not use (16 atoms): 12 s on 4 vCPUs (AMD EPYC).", "r²SCAN single point, 6 runs (16 atoms): from 10 s (256 k-points, light settings) to 98 s (256 k-points, spin-polarised, light settings) on 4 vCPUs, summing to 4.1 min.", "r²SCAN single point, 8 runs (spin-polarised): from 14 s (16 atoms, 256 k-points, light settings) to 4.7 min (32 atoms, 648 k-points) on 16 vCPUs, summing to 11 min.", "r²SCAN relaxation (16 atoms, 196 k-points, spin-polarised, 6 steps): 23 s on 16 vCPUs (Intel Xeon).", "r²SCAN single point, 6 runs (32 atoms, 128 k-points, spin-polarised, light settings): 3.9 to 11 min each on 16 vCPUs (Intel Xeon), summing to 41 min.", "r²SCAN single point with band energies (16 atoms, 1,296 k-points, bands at 130 k-points, spin-polarised): 97 s on 16 vCPUs (Intel Xeon).", "r²SCAN single point with density of states (16 atoms, 98 k-points, 784-point k-mesh for the density of states, spin-polarised): 17 s on 16 vCPUs (AMD EPYC).", "r²SCAN+SOC single point with density of states (16 atoms, 98 k-points, 784-point k-mesh for the density of states): 68 s on 16 vCPUs (AMD EPYC).", "Together these used 15 vCPU-hours."]}}